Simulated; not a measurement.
{"material": "AlN with Zn on 8.33% of the cation sites and Hf on 8.33% of the cation sites, as a (0001) film at +2% biaxial strain", "wanted": "its permittivity, stiffness and piezoelectric constants", "series": ["AlN with 4 X on cation sites and 4 Hf on cation sites, in a cell of 48 formula units, as a film at +2% strain: the element X changes", "AlN with 4 Zn on cation sites and 4 X on cation sites, in a cell of 48 formula units, as a film at +2% strain: the element X changes", "AlN with 4 Zn on cation sites and 4 Hf on cation sites, in a cell of 48 formula units, as a film: the strain changes", "AlN with n Zn on cation sites and n Hf on cation sites, in a cell of 48 formula units, as a film at +2% strain: the number n changes"], "method": "Plane-wave PAW DFT in our DFT code, at 0 K, in a neutral periodic cell of 48 formula units, Al40Zn4Hf4N48, with a smooth cutoff centred at 570 eV (510 in HSE06). Structures were searched with the learned potential PET-MAD, and relaxed on the forces of r²SCAN+rVV10. The cations are in one fixed quasi-random arrangement. The film is a bulk cell with no surfaces, whose plane is held at this strain from the same composition's stress-free wurtzite phase (positive is tensile). Its height is free. Values in r²SCAN, PBEsol and LDA are each relaxed again in that functional, on its own lattice. Gaps are between the last filled and the first empty level on four k-points that include Γ, after a search for lower electronic states, and HSE06's are on the r²SCAN+rVV10 structures. Optical permittivities and Born charges are by perturbation theory, on k-points that our DFT code refines. The ions' harmonic response, the stiffness and the Berry phases are by finite differences on the k-point (¼, ¼, ¼).", "definitions": "Permittivities are relative and at fixed strain, stiffnesses are at fixed field, and piezoelectric constants are the proper ones. All are those of one domain, with no part from moving walls, hopping defects or a change of phase. Axis 3 is c, from a cation to the anion that it bonds along c, and the tensors are averaged about it. d33f = e33/C33 and e31f = e31 − e33·C13/C33 are a clamped film's, kt² = e33²/(e33² + ε₀·ε33·C33), and the sound speed is the longitudinal one at open circuit. Stiffnesses are the slopes of the stress in the strained state, and C13 is that of σ3. The effective polar frequency is that at which one vibration with all the Born charges' strength would give the ions' part of the permittivity. The shifts are means along axis 3, for a field or a strain along it, and linearity is tested only there. Coordinations are Hoppe's effective ones.", "known_errors": ["Mean errors of r²SCAN+rVV10 against measurements at room temperature, with marks that were set beforehand: undoped wurtzites' stiffness, 5% on 15 values (mark 10%); undoped wurtzites' piezoelectric constants, 17% on 6 values (mark 20%); undoped wurtzites' static permittivity, 8% on 5 values (mark 15%); AlScN's stiffness, 5% on 14 values (mark 10%) and 8% on 6 changes with doping (mark 50%); AlScN's piezoelectric constants e, 10% on 11 values (mark 20%) and 22% on 2 changes with doping (mark 50%); AlScN's piezoelectric constants d, 13% on 7 values (mark 30%); d33 in wurtzite alloys other than AlScN, 57% on 4 values (mark 30%), which misses; their gain in d33, 37% on 6 changes with doping (mark 50%); AlN alloys' coupling, 36% on 7 values (mark 30%) and 65% on 2 changes with doping (mark 50%), which misses; AlN alloys' sound speed, 6% on 5 values (mark 7%) and 20% on 3 changes with doping (mark 50%); AlN alloys' static permittivity, 19% on 8 values (mark 20%); wurtzites' optical permittivity, 12% on 11 values (mark 10%) and 37% on 5 changes with doping (mark 50%), which misses.", "For AlN and its alloys alone, the sizes were off by these amounts: static permittivity −35 to +15% (9 values); constants e −13 to +24% (14 values); constants d −22 to +28% (9 values); coupling −4 to +94% (7 values); stiffness −16 to +14% (19 values); optical permittivity −6 to −3% (3 values).", "Most alloys' measured values are films' or resonators', and laboratories differ by up to about half, so that error may not all be the method's. Strained films, GaN's piezoelectric constants and hosts other than AlN, GaN and ZnO weren't checked against measurements.", "Against denser k-meshes, in three alloys, the semilocal permittivities, stiffnesses and e33 moved by 0.2% at most, and the shears' e by under 2%.", "In 8 polar cells VASP, along our DFT code's patterns of shifts, differed on average by 12.6% in the ions' part of ε33, 1.2% in e33 and 0.3% in C33.", "In 12 nitride alloys, the standard deviation between two or three quasi-random arrangements was 0 to 8% in e33, 1 to 12% in d33f and 0 to 5% in ε33."], "phases": {"wurtzite": {"static_permittivity_33": {"r²SCAN+rVV10": 11.96, "r²SCAN": 12.0, "PBEsol": 12.94, "LDA": 12.58}, "static_permittivity_11": {"r²SCAN+rVV10": 8.92, "r²SCAN": 8.96, "PBEsol": 9.46, "LDA": 9.23}, "optical_permittivity_33": {"r²SCAN+rVV10": 4.91, "r²SCAN": 4.89, "PBEsol": 5.39, "LDA": 5.29}, "optical_permittivity_11": {"r²SCAN+rVV10": 4.65, "r²SCAN": 4.64, "PBEsol": 5.07, "LDA": 4.98}, "e33_C_per_m2": {"r²SCAN+rVV10": 2.23, "r²SCAN": 2.15, "PBEsol": 2.37, "LDA": 2.45}, "e31_C_per_m2": {"r²SCAN+rVV10": -0.54, "r²SCAN": -0.51, "PBEsol": -0.59, "LDA": -0.62}, "e15_C_per_m2": {"r²SCAN+rVV10": -0.18, "r²SCAN": -0.16, "PBEsol": -0.2, "LDA": -0.22}, "d33f_pm_per_V": {"r²SCAN+rVV10": 8.3, "r²SCAN": 7.98, "PBEsol": 9.75, "LDA": 9.68}, "e31f_C_per_m2": {"r²SCAN+rVV10": -1.48, "r²SCAN": -1.39, "PBEsol": -1.68, "LDA": -1.78}, "thickness_coupling_kt2_percent": {"r²SCAN+rVV10": 14.9, "r²SCAN": 13.9, "PBEsol": 16.8, "LDA": 17.6}, "C33_GPa": {"r²SCAN+rVV10": 269, "r²SCAN": 270, "PBEsol": 243, "LDA": 253}, "C11_GPa": {"r²SCAN+rVV10": 333, "r²SCAN": 331, "PBEsol": 312, "LDA": 328}, "C12_GPa": {"r²SCAN+rVV10": 120, "r²SCAN": 116, "PBEsol": 117, "LDA": 125}, "C13_GPa": {"r²SCAN+rVV10": 113, "r²SCAN": 110, "PBEsol": 113, "LDA": 119}, "C44_GPa": {"r²SCAN+rVV10": 116, "r²SCAN": 116, "PBEsol": 106, "LDA": 111}, "sound_speed_along_c_km_per_s": {"r²SCAN+rVV10": 8.62, "r²SCAN": 8.61, "PBEsol": 8.3, "LDA": 8.42}, "gap_eV": {"r²SCAN+rVV10": 2.88, "r²SCAN": 2.91, "PBEsol": 2.47, "LDA": 2.44, "HSE06": 3.7}, "lattice_constants_A": {"r²SCAN+rVV10": [3.225, 4.931], "r²SCAN": [3.229, 4.941], "PBEsol": [3.232, 4.929], "LDA": [3.206, 4.887]}, "what_explains_them_in_r²SCAN+rVV10": {"c_over_a": 1.529, "mean_u": 0.3923, "least_and_most_buckling_of_a_column_A": [0.29, 0.6], "volume_per_cation_site_A3": 22.2, "density_g_per_cm3": 4.249, "by_element": {"Al": {"coordination": 4.0, "bond_A": 1.911, "bader_charge_e": 2.5, "born_charge_11_33_e": [2.59, 2.77], "shift_against_N_pm_per_MV_per_cm": 0.27, "shift_against_N_pm_per_percent_of_strain": 1.17}, "Zn": {"coordination": 3.9, "bond_A": 2.058, "bader_charge_e": 1.09, "born_charge_11_33_e": [1.86, 2.01], "shift_against_N_pm_per_MV_per_cm": 0.38, "shift_against_N_pm_per_percent_of_strain": 1.13}, "Hf": {"coordination": 4.1, "bond_A": 2.055, "bader_charge_e": 2.34, "born_charge_11_33_e": [3.48, 4.31], "shift_against_N_pm_per_MV_per_cm": 0.47, "shift_against_N_pm_per_percent_of_strain": 2.09}, "N": {"coordination": 3.9, "bond_A": 1.93, "bader_charge_e": -2.37, "born_charge_11_33_e": [-2.6, -2.83]}}, "mean_stress_in_the_plane_GPa": 7.8, "effective_polar_frequency_11_33_per_cm": [606, 511], "ions'_part_of_the_permittivity_33": {"linear": 7.05, "between fields of ±1 MV/cm": 7.05}, "with_the_ions_clamped": {"e33_C_per_m2": -0.4, "C33_GPa": 408}, "ions'_part_of_e33_C_per_m2": {"linear": 2.62, "between strains of ±0.5%": 2.63}}}}, "changes": {"from": "AlN with Zn on 8.33% of the cation sites and Hf on 8.33% of the cation sites, as a (0001) film at 0% biaxial strain", "the wurtzite phase's static permittivity along c": {"r²SCAN+rVV10": 0.63, "r²SCAN": 0.59, "PBEsol": 0.74, "LDA": 0.73, "methods_agree_on_the_sign": "yes"}, "the wurtzite phase's e33, in C/m²": {"r²SCAN+rVV10": 0.47, "r²SCAN": 0.45, "PBEsol": 0.51, "LDA": 0.52, "methods_agree_on_the_sign": "yes"}, "the wurtzite phase's d33 with its plane clamped, in pm/V": {"r²SCAN+rVV10": 2.87, "r²SCAN": 2.73, "PBEsol": 3.51, "LDA": 3.47, "methods_agree_on_the_sign": "yes"}, "the wurtzite phase's thickness coupling kt², in %": {"r²SCAN+rVV10": 6.2, "r²SCAN": 5.8, "PBEsol": 7.1, "LDA": 7.3, "methods_agree_on_the_sign": "yes"}, "the wurtzite phase's C33, in GPa": {"r²SCAN+rVV10": -54, "r²SCAN": -53, "PBEsol": -54, "LDA": -58, "methods_agree_on_the_sign": "yes"}}, "r²SCAN+rVV10_structure_of_the_wurtzite_phase": {"cell_A": [[9.674, 0.0, 0.0], [0.0, 11.171, 0.0], [0.0, 0.0, 9.861]], "fractional_positions": {"Al": "0.9997 0.9998 0.9990; 0.1658 0.2466 0.9990; 0.0019 0.1614 0.2516; 0.1647 0.4080 0.2494; 0.9993 0.9990 0.5027; 0.1643 0.2449 0.5028; 0.0000 0.1655 0.7503; 0.1636 0.4122 0.7535; 0.0057 0.5031 0.9947; 0.1602 0.7559 0.9941; 0.0023 0.6728 0.2543; 0.1636 0.9250 0.2524; 0.9973 0.5005 0.5072; 0.1622 0.7583 0.5056; 0.0001 0.6683 0.7498; 0.1659 0.9203 0.7513; 0.3327 0.0007 0.9973; 0.5009 0.2474 0.9992; 0.3321 0.1665 0.2508; 0.5002 0.4028 0.2471; 0.5026 0.2430 0.5027; 0.3340 0.1639 0.7511; 0.3327 0.4924 0.9982; 0.4991 0.7566 0.9894; 0.5001 0.9292 0.2549; 0.5014 0.7587 0.5093; 0.4993 0.9208 0.7514; 0.8326 0.2434 0.9940; 0.6658 0.1593 0.2520; 0.6688 0.9986 0.5013; 0.8335 0.2454 0.5054; 0.6652 0.1647 0.7513; 0.8350 0.4157 0.7554; 0.6615 0.4978 0.9890; 0.8394 0.7541 0.9938; 0.8362 0.9234 0.2525; 0.6714 0.4979 0.5113; 0.8365 0.7530 0.5069; 0.6694 0.6690 0.7526; 0.8344 0.9188 0.7518", "Zn": "0.3318 0.0024 0.5030; 0.5011 0.4091 0.7523; 0.3312 0.6707 0.7549; 0.6670 0.9998 0.9999", "Hf": "0.3277 0.6702 0.2252; 0.3342 0.4975 0.4972; 0.8371 0.4125 0.2386; 0.6685 0.6728 0.2426", "N": "0.9995 0.0025 0.1929; 0.1621 0.2473 0.1927; 0.9980 0.1652 0.4448; 0.1519 0.4114 0.4420; 0.9991 0.0025 0.6945; 0.1649 0.2485 0.6958; 0.0002 0.1659 0.9432; 0.1656 0.4139 0.9469; 0.0136 0.5086 0.1907; 0.1518 0.7620 0.1902; 0.9992 0.6648 0.4466; 0.1543 0.9147 0.4406; 0.9997 0.4992 0.6994; 0.1558 0.7571 0.6956; 0.0008 0.6659 0.9427; 0.1650 0.9189 0.9456; 0.3312 0.0025 0.1944; 0.5025 0.2422 0.1942; 0.3319 0.1817 0.4395; 0.5168 0.4107 0.4414; 0.3310 0.0000 0.7070; 0.4998 0.2364 0.6910; 0.3322 0.1683 0.9465; 0.4975 0.4148 0.9588; 0.3327 0.4839 0.2039; 0.5011 0.7678 0.1869; 0.3332 0.6787 0.4412; 0.5104 0.9140 0.4437; 0.3214 0.4955 0.6974; 0.5101 0.7544 0.6988; 0.3301 0.6637 0.9795; 0.4896 0.9148 0.9411; 0.6693 0.9986 0.2068; 0.8344 0.2367 0.1906; 0.6706 0.1656 0.4452; 0.8347 0.4156 0.4476; 0.6696 0.9999 0.6946; 0.8345 0.2514 0.6973; 0.6664 0.1769 0.9405; 0.8362 0.4170 0.9556; 0.6560 0.4954 0.1874; 0.8458 0.7571 0.1909; 0.6681 0.6653 0.4503; 0.8355 0.9149 0.4463; 0.6791 0.5052 0.7006; 0.8345 0.7507 0.6976; 0.6679 0.6677 0.9527; 0.8451 0.9127 0.9411"}}, "run_times": ["one phase's search with PET-MAD, and its r²SCAN+rVV10 relaxations in our DFT code (96 atoms): 215 s on 4 vCPUs (AMD EPYC).", "one phase's search with PET-MAD, and its r²SCAN+rVV10 relaxations in our DFT code (96 atoms): 157 s on 8 vCPUs (AMD EPYC).", "one phase's r²SCAN+rVV10 relaxations in our DFT code as a clamped film, with starts and steps from PET-MAD (96 atoms): 362 s on 8 vCPUs (Intel Xeon).", "r²SCAN+rVV10 relaxations and responses to fields and strains, for 1 phase, in our DFT code (96 atoms): 1,026 s on 16 vCPUs (Intel Xeon).", "the phases relaxed again in r²SCAN, in our DFT code, with steps from PET-MAD (96 atoms): 72 s on 8 vCPUs (Intel Xeon).", "r²SCAN relaxations and responses to fields and strains, for 1 phase, in our DFT code (96 atoms): 785 s on 16 vCPUs (AMD EPYC).", "the phases relaxed again in PBEsol, in our DFT code, with steps from PET-MAD (96 atoms): 126 s on 8 vCPUs (Intel Xeon).", "PBEsol relaxations and responses to fields and strains, for 1 phase, in our DFT code (96 atoms): 371 s on 16 vCPUs (Intel Xeon).", "the phases relaxed again in LDA, in our DFT code, with steps from PET-MAD (96 atoms): 134 s on 8 vCPUs (Intel Xeon).", "LDA relaxations and responses to fields and strains, for 1 phase, in our DFT code (96 atoms): 490 s on 16 vCPUs (Intel Xeon).", "HSE06 single points in our DFT code, with a search for lower electronic states (96 atoms): 258 s on 16 vCPUs (Intel Xeon)."]}